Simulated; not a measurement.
{"title": "The residual resistivity of amorphous Ti60Al15N25", "composition, at.%": {"Ti": 60.0, "Al": 15.0, "N": 25.0}, "series": ["The residual resistivity of amorphous Ti–Al–N with Ti:Al about 4:1", "The residual resistivity of amorphous Ti–Al–N with about 25 at.% N"], "method": "The Kubo–Greenwood formula, summed by our own script on the levels and velocities of plane-wave PAW DFT in VASP 6.6.1, in r²SCAN, PBEsol and LDA, all on structures that PBEsol relaxed at 520 eV on 2×2×2 k-points. Each method has one self-consistent run on each cell, on 8 other inequivalent k-points, at 400 eV, with a Gaussian smearing of 0.1 eV and the PBE PAW datasets N, Al and Ti_pv. The runs have no spin, and no moments were tried. A periodic cell conducts perfectly by itself, so each one's conductivity, as a mean over directions, was summed with an added scattering rate η of 0.1 to 0.5 eV (a Lorentzian's half width), and fitted to 1/(ρ + aη) + cη. The result is the cells' mean ρ, and the extrapolation is our own. The atoms are at rest, so it leaves out phonons, as well as grain boundaries, surfaces, spin–orbit coupling and localisation beyond the cell.", "structures found by": "Three glasses of 140 atoms in a cube were quenched on the learned potential PET-MAD-XS, which has no spin, with every mass set to 40 u. Each random packing was held at 4200 K for 4 ps, cooled to 1260 K at a fixed volume, in 5 or 20 ps, and then further at zero pressure. The learned potential PET-MAD relaxed its atoms, and PBEsol then relaxed those and its volume. That is a far faster quench than any real one, and a deposited film may be less dense, differently ordered, partly crystalline or of several phases.", "our tests": "We haven't tested the size of the glass's cell, or the speed of its quench.", "lab check": "This method missed its lab check on glasses. r²SCAN (or PBEsol, for one with moments) was off by a factor of 1.5 on average, where our limit for passing is 1.35, against the measured resistivities of 14 amorphous alloys of transition metals with Si, Al or N. It was too low for 12 of them, and sevenfold too low for the richest in Si. It also put two of Ti with Si in the wrong order, among three pairs that differ only in composition. All were of two elements, only one had N, and none had Cu, Ru, Rh, Ir, B, C, O or two transition metals.", "results": {"r²SCAN": {"the residual resistivity, in µΩ·cm": 223, "the same from each cell alone, µΩ·cm": [226, 231, 211], "the same from η of 0.2 to 0.6 eV, µΩ·cm": 221, "states at the Fermi level, per eV and atom": 0.66}, "PBEsol": {"the residual resistivity, in µΩ·cm": 208, "the same from each cell alone, µΩ·cm": [213, 214, 198], "the same from η of 0.2 to 0.6 eV, µΩ·cm": 207, "states at the Fermi level, per eV and atom": 0.73}, "LDA": {"the residual resistivity, in µΩ·cm": 205, "the same from each cell alone, µΩ·cm": [210, 211, 195], "the same from η of 0.2 to 0.6 eV, µΩ·cm": 204, "states at the Fermi level, per eV and atom": 0.74}}, "the methods' range, as % of their mean": 8, "each element's rough share of the states at the Fermi level within the atoms' spheres, in r²SCAN, %": {"Ti": 96, "Al": 1, "N": 3}, "the relaxed cells, in PBEsol": {"density, g/cm³": 4.49, "shortest and typical distance from an atom of the first element to the nearest of the second, Å": {"Al–Al": [2.51, 2.68], "Al–N": [1.9, 3.18], "Al–Ti": [2.5, 2.65], "N–N": [2.45, 2.78], "N–Ti": [1.9, 2.0], "Ti–Ti": [2.24, 2.7]}}, "the first cell": {"vectors, Å": [[12.342, 0.0, 0.0], [0.0, 12.342, 0.0], [0.0, 0.0, 12.342]], "atoms, Å": [["N", 12.18, 11.64, 8.53], ["N", 2.86, 6.63, 7.02], ["N", 5.96, 2.87, 2.13], ["N", 4.02, 8.28, 9.11], ["N", 6.18, 12.19, 1.62], ["N", 2.54, 10.86, 6.65], ["N", 11.89, 2.07, 0.78], ["N", 5.29, 9.67, 11.19], ["N", 1.3, 0.6, 11.83], ["N", 4.38, 0.13, 11.7], ["N", 2.76, 9.24, 4.2], ["N", 9.56, 2.11, 5.31], ["N", 1.7, 6.71, 9.87], ["N", 8.76, 0.06, 2.16], ["N", 11.59, 8.12, 0.08], ["N", 5.43, 5.27, 7.24], ["N", 5.85, 3.33, 10.64], ["N", 8.07, 5.18, 10.02], ["N", 9.42, 11.46, 5.69], ["N", 7.6, 2.27, 7.34], ["N", 2.65, 4.48, 0.52], ["N", 6.87, 3.81, 5.18], ["N", 8.53, 12.0, 8.54], ["N", 1.37, 9.66, 9.69], ["N", 6.03, 0.85, 4.32], ["N", 7.63, 9.67, 6.09], ["N", 6.17, 7.04, 10.53], ["N", 3.7, 10.57, 1.74], ["N", 6.33, 9.15, 1.5], ["N", 7.81, 7.53, 4.62], ["N", 4.0, 2.98, 5.79], ["N", 8.35, 5.76, 6.89], ["N", 1.93, 2.96, 2.53], ["N", 3.21, 12.14, 4.28], ["N", 4.83, 8.98, 6.33], ["Al", 11.52, 7.42, 4.26], ["Al", 12.2, 4.52, 4.61], ["Al", 8.04, 9.38, 0.34], ["Al", 11.0, 8.52, 6.65], ["Al", 10.38, 11.89, 11.75], ["Al", 9.51, 8.22, 9.05], ["Al", 10.31, 2.68, 8.7], ["Al", 10.74, 5.81, 6.32], ["Al", 11.02, 5.47, 2.42], ["Al", 12.3, 0.11, 3.87], ["Al", 11.72, 4.36, 10.01], ["Al", 8.79, 1.56, 10.87], ["Al", 5.9, 5.59, 1.27], ["Al", 8.69, 5.57, 1.18], ["Al", 11.73, 9.93, 3.56], ["Al", 4.13, 0.4, 8.1], ["Al", 2.5, 5.74, 3.87], ["Al", 1.78, 3.13, 9.83], ["Al", 2.63, 9.03, 0.78], ["Al", 4.98, 6.24, 3.56], ["Al", 0.51, 7.01, 1.02], ["Ti", 7.45, 3.29, 9.23], ["Ti", 5.58, 8.03, 12.29], ["Ti", 0.2, 4.06, 7.35], ["Ti", 6.68, 5.75, 5.65], ["Ti", 4.42, 0.97, 5.5], ["Ti", 3.87, 10.48, 5.26], ["Ti", 5.03, 11.32, 10.11], ["Ti", 11.45, 11.41, 6.4], ["Ti", 7.35, 10.67, 2.56], ["Ti", 3.87, 3.77, 2.02], ["Ti", 6.89, 5.98, 8.53], ["Ti", 12.25, 2.52, 2.73], ["Ti", 0.87, 8.2, 10.99], ["Ti", 4.75, 7.21, 7.54], ["Ti", 4.5, 8.98, 2.68], ["Ti", 3.46, 7.78, 5.36], ["Ti", 8.22, 7.76, 6.72], ["Ti", 1.5, 5.35, 11.39], ["Ti", 11.85, 9.68, 8.84], ["Ti", 2.74, 11.9, 0.54], ["Ti", 10.37, 9.27, 11.3], ["Ti", 3.87, 9.86, 7.85], ["Ti", 7.21, 11.57, 5.2], ["Ti", 9.21, 0.81, 6.91], ["Ti", 5.76, 1.38, 10.65], ["Ti", 10.25, 8.08, 1.78], ["Ti", 0.09, 0.15, 1.15], ["Ti", 4.7, 4.22, 9.01], ["Ti", 2.78, 2.56, 7.36], ["Ti", 7.48, 1.88, 5.28], ["Ti", 6.18, 10.26, 7.3], ["Ti", 8.21, 7.08, 11.06], ["Ti", 9.96, 10.89, 1.76], ["Ti", 2.15, 10.76, 3.07], ["Ti", 2.56, 1.14, 2.89], ["Ti", 4.89, 11.95, 3.13], ["Ti", 0.56, 11.35, 10.8], ["Ti", 3.28, 6.43, 1.04], ["Ti", 9.6, 0.31, 4.07], ["Ti", 6.0, 8.73, 9.61], ["Ti", 11.95, 1.71, 11.06], ["Ti", 8.7, 3.82, 6.43], ["Ti", 9.09, 9.44, 4.61], ["Ti", 1.08, 6.53, 6.11], ["Ti", 7.26, 7.69, 2.61], ["Ti", 2.28, 3.16, 4.58], ["Ti", 1.74, 11.18, 8.4], ["Ti", 0.32, 1.23, 8.29], ["Ti", 1.56, 8.06, 3.18], ["Ti", 9.73, 3.27, 3.69], ["Ti", 3.95, 6.68, 10.34], ["Ti", 9.85, 1.59, 1.27], ["Ti", 11.52, 3.95, 0.35], ["Ti", 10.43, 12.2, 9.18], ["Ti", 2.25, 5.37, 8.5], ["Ti", 7.72, 12.31, 0.31], ["Ti", 5.23, 2.86, 4.11], ["Ti", 7.24, 4.19, 3.21], ["Ti", 6.93, 3.03, 0.3], ["Ti", 2.79, 0.85, 10.51], ["Ti", 6.83, 0.59, 8.14], ["Ti", 12.05, 6.71, 8.78], ["Ti", 1.83, 0.17, 5.79], ["Ti", 1.72, 2.45, 0.47], ["Ti", 4.02, 3.76, 11.6], ["Ti", 0.04, 9.77, 0.94], ["Ti", 11.56, 2.06, 5.75], ["Ti", 8.01, 10.95, 10.1], ["Ti", 5.78, 3.27, 6.87], ["Ti", 1.19, 9.5, 5.75], ["Ti", 7.19, 1.25, 2.69], ["Ti", 2.06, 8.08, 8.41], ["Ti", 10.83, 6.46, 11.58], ["Ti", 1.24, 4.75, 1.95], ["Ti", 9.0, 10.41, 7.35], ["Ti", 9.12, 6.2, 4.09], ["Ti", 9.5, 5.43, 8.64], ["Ti", 3.74, 4.99, 6.16], ["Ti", 5.3, 10.77, 0.5], ["Ti", 4.9, 1.37, 0.96], ["Ti", 6.37, 5.19, 11.12], ["Ti", 3.24, 9.56, 10.54], ["Ti", 6.25, 8.76, 4.95], ["Ti", 9.29, 4.19, 11.22]]}, "notes_on_the_results": {"doubts": ["A glass began to crystallise in its first quench, and was cooled again faster."]}, "run_times": ["melting and quenching, on the learned potential PET-MAD-XS, 3 runs (140 atoms): 1,495 to 1,789 s each on 4 vCPUs (AMD EPYC).", "relaxations with the learned potential PET-MAD, and not DFT, 3 runs (140 atoms): 29 to 38 s each on 4 vCPUs (AMD EPYC).", "PBEsol relaxation, in VASP, 5 runs (140 atoms): 413 to 6,135 s each on 32 vCPUs (AMD EPYC).", "r²SCAN single point with optical matrix elements, in VASP, 3 runs (140 atoms): 908 to 1,721 s each on 32 vCPUs (AMD EPYC).", "PBEsol single point with optical matrix elements, in VASP, 3 runs (140 atoms): 847 to 1,618 s each on 32 vCPUs (AMD EPYC, Intel Xeon).", "LDA single point with optical matrix elements, in VASP, 3 runs (140 atoms): 908 to 1,558 s each on 32 vCPUs (AMD EPYC)."]}